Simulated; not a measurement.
{"series": "dissociative adsorption, as the site's atoms change (reaction: GeH₄(g) → GeH₃* + H*; crystal: Si; face: (001)-2×1; cover of the other sites: none; site: neighbouring atoms of two dimers in one row)", "what_changes": "the site's atoms", "about": "These values are gathered from the members' own records, and the series may have further members that aren't given here. A pair of members is compared in the methods that have both. The methods disagree on it if two put it in opposite orders, each by more than any stated margin, and it's otherwise too close to tell if one is within that margin. Signs are counted likewise. A percentage is null where the mean size is within the margin. Agreement between methods doesn't show that they're right.", "quantities": [{"quantity": "the barrier from the lowest earlier minimum on the surface to the saddle, in eV", "methods_and_checks": ["Plane-wave PAW DFT on slabs in the DFT code, with no zero-point terms. A learned potential proposed the structures, r²SCAN+rVV10 converged them, and any other method is a single point on those. This sort of step missed our check against measurements. Against 3 measured activation energies of hydrides' and HCl's sticking on Si(001) and Ge(001), with zero-point terms added and the lowest of our mechanisms for each, r²SCAN+rVV10 was off by 0.33 eV on average (98% of their mean size), and too low in each. On the same structures the error was 0.26 eV (77%) in HSE06-D3(BJ), 0.21 eV (62%) in rev-vdW-DF2, 0.19 eV (57%) in RPBE. An apparent activation energy of sticking is only a rough measure of the saddle's energy from the gas. RPBE has no dispersion term, so can put a state that dispersion binds, as it does a large adsorbed molecule, far too high. The methods' agreement is therefore also counted without it."], "members": [{"member": "at neighbouring atoms of two dimers in one row (bare Ge and bare Ge)", "note": "Its own record lists a doubt.", "r²SCAN+rVV10": 0.55, "HSE06-D3(BJ)": 0.64, "rev-vdW-DF2": 0.56, "RPBE": 0.56}, {"member": "at neighbouring atoms of two dimers in one row (bare Si and bare Ge)", "note": "Its own record lists a doubt.", "r²SCAN+rVV10": 0.52, "HSE06-D3(BJ)": 0.62, "rev-vdW-DF2": 0.49, "RPBE": 0.38}, {"member": "at neighbouring atoms of two dimers in one row (bare Si and bare Si)", "note": "Its own record lists a doubt.", "r²SCAN+rVV10": 0.33, "HSE06-D3(BJ)": 0.39, "rev-vdW-DF2": 0.31, "RPBE": 0.4}], "agreement": {"margin": 0.03, "all methods but RPBE": {"on_each_member's_sign": {"agree": 3, "disagree": 0}, "on_each_pair's_order": {"agree": 2, "disagree": 0, "too_close_to_tell": 1}}, "all methods": {"on_each_member's_sign": {"agree": 3, "disagree": 0}, "on_each_pair's_order": {"agree": 1, "disagree": 0, "too_close_to_tell": 2}}, "HSE06-D3(BJ) against r²SCAN+rVV10": {"on_each_member's_sign": {"agree": 3, "disagree": 0}, "on_each_pair's_order": {"agree": 2, "disagree": 0, "too_close_to_tell": 1}, "mean_difference": 0.0833, "mean_absolute_difference_as_percent_of_the_mean_size": 17.9, "mean_absolute_difference_in_changes_between_members_as_percent_of_their_mean_size": 18.2}, "rev-vdW-DF2 against r²SCAN+rVV10": {"on_each_member's_sign": {"agree": 3, "disagree": 0}, "on_each_pair's_order": {"agree": 2, "disagree": 0, "too_close_to_tell": 1}, "mean_difference": -0.0133, "mean_absolute_difference_as_percent_of_the_mean_size": 4.3, "mean_absolute_difference_in_changes_between_members_as_percent_of_their_mean_size": 18.2}, "RPBE against r²SCAN+rVV10": {"on_each_member's_sign": {"agree": 3, "disagree": 0}, "on_each_pair's_order": {"agree": 1, "disagree": 0, "too_close_to_tell": 2}, "mean_difference": -0.02, "mean_absolute_difference_as_percent_of_the_mean_size": 15.7, "mean_absolute_difference_in_changes_between_members_as_percent_of_their_mean_size": 95.5}}}, {"quantity": "the largest rise on the whole way from the reactants to the products, any desorption included, in eV", "methods_and_checks": ["Plane-wave PAW DFT on slabs in the DFT code, with no zero-point terms. A learned potential proposed the structures, r²SCAN+rVV10 converged them, and any other method is a single point on those. This sort of step missed our check against measurements. Against 3 measured activation energies of hydrides' and HCl's sticking on Si(001) and Ge(001), with zero-point terms added and the lowest of our mechanisms for each, r²SCAN+rVV10 was off by 0.33 eV on average (98% of their mean size), and too low in each. On the same structures the error was 0.26 eV (77%) in HSE06-D3(BJ), 0.21 eV (62%) in rev-vdW-DF2, 0.19 eV (57%) in RPBE. An apparent activation energy of sticking is only a rough measure of the saddle's energy from the gas. RPBE has no dispersion term, so can put a state that dispersion binds, as it does a large adsorbed molecule, far too high. The methods' agreement is therefore also counted without it."], "members": [{"member": "at neighbouring atoms of two dimers in one row (bare Ge and bare Ge)", "note": "Its own record lists a doubt.", "r²SCAN+rVV10": 0.55, "HSE06-D3(BJ)": 0.64, "rev-vdW-DF2": 0.56, "RPBE": 0.64}, {"member": "at neighbouring atoms of two dimers in one row (bare Si and bare Ge)", "note": "Its own record lists a doubt.", "r²SCAN+rVV10": 0.52, "HSE06-D3(BJ)": 0.62, "rev-vdW-DF2": 0.49, "RPBE": 0.51}, {"member": "at neighbouring atoms of two dimers in one row (bare Si and bare Si)", "note": "Its own record lists a doubt.", "r²SCAN+rVV10": 0.33, "HSE06-D3(BJ)": 0.39, "rev-vdW-DF2": 0.31, "RPBE": 0.4}], "agreement": {"margin": 0.03, "all methods but RPBE": {"on_each_member's_sign": {"agree": 3, "disagree": 0}, "on_each_pair's_order": {"agree": 2, "disagree": 0, "too_close_to_tell": 1}}, "all methods": {"on_each_member's_sign": {"agree": 3, "disagree": 0}, "on_each_pair's_order": {"agree": 2, "disagree": 0, "too_close_to_tell": 1}}, "HSE06-D3(BJ) against r²SCAN+rVV10": {"on_each_member's_sign": {"agree": 3, "disagree": 0}, "on_each_pair's_order": {"agree": 2, "disagree": 0, "too_close_to_tell": 1}, "mean_difference": 0.0833, "mean_absolute_difference_as_percent_of_the_mean_size": 17.9, "mean_absolute_difference_in_changes_between_members_as_percent_of_their_mean_size": 18.2}, "rev-vdW-DF2 against r²SCAN+rVV10": {"on_each_member's_sign": {"agree": 3, "disagree": 0}, "on_each_pair's_order": {"agree": 2, "disagree": 0, "too_close_to_tell": 1}, "mean_difference": -0.0133, "mean_absolute_difference_as_percent_of_the_mean_size": 4.3, "mean_absolute_difference_in_changes_between_members_as_percent_of_their_mean_size": 18.2}, "RPBE against r²SCAN+rVV10": {"on_each_member's_sign": {"agree": 3, "disagree": 0}, "on_each_pair's_order": {"agree": 2, "disagree": 0, "too_close_to_tell": 1}, "mean_difference": 0.05, "mean_absolute_difference_as_percent_of_the_mean_size": 12.1, "mean_absolute_difference_in_changes_between_members_as_percent_of_their_mean_size": 45.5}}}, {"quantity": "the saddle's energy from the gas, in eV", "methods_and_checks": ["Plane-wave PAW DFT on slabs in the DFT code, with no zero-point terms. A learned potential proposed the structures, r²SCAN+rVV10 converged them, and any other method is a single point on those. This sort of step missed our check against measurements. Against 3 measured activation energies of hydrides' and HCl's sticking on Si(001) and Ge(001), with zero-point terms added and the lowest of our mechanisms for each, r²SCAN+rVV10 was off by 0.33 eV on average (98% of their mean size), and too low in each. On the same structures the error was 0.26 eV (77%) in HSE06-D3(BJ), 0.21 eV (62%) in rev-vdW-DF2, 0.19 eV (57%) in RPBE. An apparent activation energy of sticking is only a rough measure of the saddle's energy from the gas. RPBE has no dispersion term, so can put a state that dispersion binds, as it does a large adsorbed molecule, far too high. The methods' agreement is therefore also counted without it."], "members": [{"member": "at neighbouring atoms of two dimers in one row (bare Ge and bare Ge)", "note": "Its own record lists a doubt.", "r²SCAN+rVV10": 0.17, "HSE06-D3(BJ)": 0.16, "rev-vdW-DF2": 0.22, "RPBE": 0.64}, {"member": "at neighbouring atoms of two dimers in one row (bare Si and bare Ge)", "note": "Its own record lists a doubt.", "r²SCAN+rVV10": 0.06, "HSE06-D3(BJ)": 0.04, "rev-vdW-DF2": 0.09, "RPBE": 0.51}, {"member": "at neighbouring atoms of two dimers in one row (bare Si and bare Si)", "note": "Its own record lists a doubt.", "r²SCAN+rVV10": -0.12, "HSE06-D3(BJ)": -0.14, "rev-vdW-DF2": -0.09, "RPBE": 0.36}], "agreement": {"margin": 0.03, "all methods but RPBE": {"on_each_member's_sign": {"agree": 3, "disagree": 0}, "on_each_pair's_order": {"agree": 3, "disagree": 0}}, "all methods": {"on_each_member's_sign": {"agree": 2, "disagree": 1}, "on_each_pair's_order": {"agree": 3, "disagree": 0}}, "HSE06-D3(BJ) against r²SCAN+rVV10": {"on_each_member's_sign": {"agree": 3, "disagree": 0}, "on_each_pair's_order": {"agree": 3, "disagree": 0}, "mean_difference": -0.0167, "mean_absolute_difference_as_percent_of_the_mean_size": 14.3, "mean_absolute_difference_in_changes_between_members_as_percent_of_their_mean_size": 3.4}, "rev-vdW-DF2 against r²SCAN+rVV10": {"on_each_member's_sign": {"agree": 3, "disagree": 0}, "on_each_pair's_order": {"agree": 3, "disagree": 0}, "mean_difference": 0.0367, "mean_absolute_difference_as_percent_of_the_mean_size": 31.4, "mean_absolute_difference_in_changes_between_members_as_percent_of_their_mean_size": 6.9}, "RPBE against r²SCAN+rVV10": {"on_each_member's_sign": {"agree": 2, "disagree": 1}, "on_each_pair's_order": {"agree": 3, "disagree": 0}, "mean_difference": 0.467, "mean_absolute_difference_as_percent_of_the_mean_size": 400.0, "mean_absolute_difference_in_changes_between_members_as_percent_of_their_mean_size": 10.3}}}, {"quantity": "the adsorption energy, in eV", "methods_and_checks": ["Plane-wave PAW DFT on slabs in the DFT code, with no zero-point terms. A learned potential proposed the structures, r²SCAN+rVV10 converged them, and any other method is a single point on those. This sort of step missed our check against measurements. Against 3 measured activation energies of hydrides' and HCl's sticking on Si(001) and Ge(001), with zero-point terms added and the lowest of our mechanisms for each, r²SCAN+rVV10 was off by 0.33 eV on average (98% of their mean size), and too low in each. On the same structures the error was 0.26 eV (77%) in HSE06-D3(BJ), 0.21 eV (62%) in rev-vdW-DF2, 0.19 eV (57%) in RPBE. An apparent activation energy of sticking is only a rough measure of the saddle's energy from the gas. RPBE has no dispersion term, so can put a state that dispersion binds, as it does a large adsorbed molecule, far too high. The methods' agreement is therefore also counted without it."], "members": [{"member": "at neighbouring atoms of two dimers in one row (bare Ge and bare Ge)", "note": "Its own record lists a doubt.", "r²SCAN+rVV10": -0.38, "HSE06-D3(BJ)": -0.49, "rev-vdW-DF2": -0.35, "RPBE": 0.07}, {"member": "at neighbouring atoms of two dimers in one row (bare Si and bare Ge)", "note": "Its own record lists a doubt.", "r²SCAN+rVV10": -0.46, "HSE06-D3(BJ)": -0.59, "rev-vdW-DF2": -0.4, "RPBE": 0.13}, {"member": "at neighbouring atoms of two dimers in one row (bare Si and bare Si)", "note": "Its own record lists a doubt.", "r²SCAN+rVV10": -0.45, "HSE06-D3(BJ)": -0.54, "rev-vdW-DF2": -0.4, "RPBE": -0.04}], "agreement": {"margin": 0.03, "all methods but RPBE": {"on_each_member's_sign": {"agree": 3, "disagree": 0}, "on_each_pair's_order": {"agree": 2, "disagree": 0, "too_close_to_tell": 1}}, "all methods": {"on_each_member's_sign": {"agree": 1, "disagree": 2}, "on_each_pair's_order": {"agree": 1, "disagree": 2}}, "HSE06-D3(BJ) against r²SCAN+rVV10": {"on_each_member's_sign": {"agree": 3, "disagree": 0}, "on_each_pair's_order": {"agree": 2, "disagree": 0, "too_close_to_tell": 1}, "mean_difference": -0.11, "mean_absolute_difference_as_percent_of_the_mean_size": 25.6, "mean_absolute_difference_in_changes_between_members_as_percent_of_their_mean_size": 50.0}, "rev-vdW-DF2 against r²SCAN+rVV10": {"on_each_member's_sign": {"agree": 3, "disagree": 0}, "on_each_pair's_order": {"agree": 2, "disagree": 0, "too_close_to_tell": 1}, "mean_difference": 0.0467, "mean_absolute_difference_as_percent_of_the_mean_size": 10.9, "mean_absolute_difference_in_changes_between_members_as_percent_of_their_mean_size": 37.5}, "RPBE against r²SCAN+rVV10": {"on_each_member's_sign": {"agree": 1, "disagree": 2}, "on_each_pair's_order": {"agree": 1, "disagree": 1, "too_close_to_tell": 1}, "mean_difference": 0.483, "mean_absolute_difference_as_percent_of_the_mean_size": 112.4, "mean_absolute_difference_in_changes_between_members_as_percent_of_their_mean_size": 225.0}}}, {"quantity": "the reaction energy, in eV", "methods_and_checks": ["Plane-wave PAW DFT on slabs in the DFT code, with no zero-point terms. A learned potential proposed the structures, r²SCAN+rVV10 converged them, and any other method is a single point on those. This sort of step missed our check against measurements. Against 3 measured activation energies of hydrides' and HCl's sticking on Si(001) and Ge(001), with zero-point terms added and the lowest of our mechanisms for each, r²SCAN+rVV10 was off by 0.33 eV on average (98% of their mean size), and too low in each. On the same structures the error was 0.26 eV (77%) in HSE06-D3(BJ), 0.21 eV (62%) in rev-vdW-DF2, 0.19 eV (57%) in RPBE. An apparent activation energy of sticking is only a rough measure of the saddle's energy from the gas. RPBE has no dispersion term, so can put a state that dispersion binds, as it does a large adsorbed molecule, far too high. The methods' agreement is therefore also counted without it."], "members": [{"member": "at neighbouring atoms of two dimers in one row (bare Ge and bare Ge)", "note": "Its own record lists a doubt.", "r²SCAN+rVV10": -1.66, "HSE06-D3(BJ)": -1.68, "rev-vdW-DF2": -1.17, "RPBE": -0.78}, {"member": "at neighbouring atoms of two dimers in one row (bare Si and bare Ge)", "note": "Its own record lists a doubt.", "r²SCAN+rVV10": -1.95, "HSE06-D3(BJ)": -1.96, "rev-vdW-DF2": -1.49, "RPBE": -1.11}, {"member": "at neighbouring atoms of two dimers in one row (bare Si and bare Si)", "note": "Its own record lists a doubt.", "r²SCAN+rVV10": -2.28, "HSE06-D3(BJ)": -2.29, "rev-vdW-DF2": -1.86, "RPBE": -1.48}], "agreement": {"margin": 0.03, "all methods but RPBE": {"on_each_member's_sign": {"agree": 3, "disagree": 0}, "on_each_pair's_order": {"agree": 3, "disagree": 0}}, "all methods": {"on_each_member's_sign": {"agree": 3, "disagree": 0}, "on_each_pair's_order": {"agree": 3, "disagree": 0}}, "HSE06-D3(BJ) against r²SCAN+rVV10": {"on_each_member's_sign": {"agree": 3, "disagree": 0}, "on_each_pair's_order": {"agree": 3, "disagree": 0}, "mean_difference": -0.0133, "mean_absolute_difference_as_percent_of_the_mean_size": 0.7, "mean_absolute_difference_in_changes_between_members_as_percent_of_their_mean_size": 1.6}, "rev-vdW-DF2 against r²SCAN+rVV10": {"on_each_member's_sign": {"agree": 3, "disagree": 0}, "on_each_pair's_order": {"agree": 3, "disagree": 0}, "mean_difference": 0.457, "mean_absolute_difference_as_percent_of_the_mean_size": 23.3, "mean_absolute_difference_in_changes_between_members_as_percent_of_their_mean_size": 11.3}, "RPBE against r²SCAN+rVV10": {"on_each_member's_sign": {"agree": 3, "disagree": 0}, "on_each_pair's_order": {"agree": 3, "disagree": 0}, "mean_difference": 0.84, "mean_absolute_difference_as_percent_of_the_mean_size": 42.8, "mean_absolute_difference_in_changes_between_members_as_percent_of_their_mean_size": 12.9}}}]}